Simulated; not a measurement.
{"formula": "NbMoB3", "space_group": "Cmcm", "property": "orbital make-up of the electronic states", "method": {"name": "r²SCAN, with Löwdin's projections of the states", "program": "our DFT code", "known_error": "In our tests on 61 crystals, our DFT code and VASP agreed within 0.05 eV on a centre and 1 point on a share nine times in ten, but another choice of orbitals often changes a share by 10 to 60% of itself, and typically moves a centre by 0.1 eV, or by 0.3 for an early metal's d and 0.7 for a metal's p."}, "notes": ["Our DFT code projects the states on free atoms' orbitals, made orthogonal by Löwdin's method, and our own script averages over energy, so counts and shares are approximate.", "A shell's centre is the mean energy of the middle 80% of its filled states, over all its element's atoms, and its marks are the means around their 10% and 90% points. Its count includes its share of the bonds, so a formally empty shell has one too.", "Energies are from the Fermi level, and states are counted down to −17 eV. A shell may have gaps between its marks, so its centre is a mean and needn't be a level. Weight in a distant band can pull a mark far out, and the centre too.", "Densities of states are of both spins, and are converged to about 5%, except beside narrow peaks and in dips. Those at the Fermi level are averaged over about 0.1 eV, so beside a steep edge they take in its tail.", "The rest of the states lies in shells that aren't named, such as most elements' outer s, or in no orbital, as between the atoms. Most metals' empty p shells aren't projected on, so their neighbours' counts and shares take in part of that weight."], "structure": {"cell": {"a": 3.243, "b": 19.226, "c": 3.099}, "sites": [["Nb", "4c", 0, 0.0711, 0.25], ["Mo", "4c", 0, 0.7983, 0.25], ["B", "4c", 0, 0.3819, 0.25], ["B", "4c", 0, 0.4768, 0.25], ["B", "4c", 0, 0.6695, 0.25]], "relaxed_in": "r²SCAN", "starting_structure": "a calculated one from the Alexandria database"}, "values": {"filled_shells": {"Nb 4d": {"electrons_per_atom": 4.1, "centre_eV": -4.55, "lower_mark_eV": -10.0, "upper_mark_eV": -0.9}, "Mo 4d": {"electrons_per_atom": 5.1, "centre_eV": -3.75, "lower_mark_eV": -7.6, "upper_mark_eV": -0.7}, "B 2p": {"electrons_per_atom": 2.4, "centre_eV": -5.85, "lower_mark_eV": -10.3, "upper_mark_eV": -3.0}}, "states_at_the_fermi_level_per_eV_per_atom": 0.33, "mean_states_per_eV_per_atom_in_ranges_from_the_fermi_level": {"−1.5 to 0 eV": 0.26, "−0.3 to 0 eV": 0.29, "0 to 0.3 eV": 0.32, "0 to 1.5 eV": 0.45}, "shares_at_the_fermi_level_percent": {"Mo 4d": 53, "Nb 4d": 30, "B 2p": 14, "the rest": 4}, "states_at_the_fermi_level_per_eV_per_atom_of_its_element": {"Nb 4d": 0.48, "Mo 4d": 0.86, "B 2p": 0.075}}, "ground_state": {"method": "r²SCAN", "program": "our DFT code", "energy_above_hull_meV_per_atom": 0, "magnetic_order": "none"}, "notes_on_the_results": {"notes": ["Within 1.5 eV of the Fermi level the density of states, per eV and atom and averaged over about 0.1 eV, is highest (0.56) at +1.00 eV. Within 1.5 eV of the Fermi level it is lowest (0.14) at the lower end of that range."]}, "run_times": {"this_property": ["Our DFT code, r²SCAN single point with density of states (10 atoms, 11×11×11 k-mesh, 21×21×21 k-mesh for the density of states): 41 s on 16 vCPUs (AMD EPYC)."]}}